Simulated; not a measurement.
{"formula": "Ca5Au2Zn", "space_group": "I4/mcm", "property": "optical response and colour of a metal", "method": {"name": "r²SCAN", "program": "dft", "known_error": "In our tests on 21 metals, its reflectance near 633 nm missed the measured one by 4 percentage points in the median, but by 19 to 28 in copper, TiN and AuAl₂, and in an earlier test by 38 in VN."}, "notes": ["The spectrum is that of independent particles, without local fields or spin–orbit coupling. The free electrons' damping isn't calculated, but taken as 0.1 eV. The transitions between bands are smeared by 0.1 eV, and their lifetimes, which would smooth peaks and dips, are left out.", "A reflectance is a flat surface's at normal incidence, and the colour is that of its mirror reflection in daylight. They and ε are means over polarisations. The film is free-standing and has that mean ε, and the sunlight is AM1.5G. The sphere is far smaller than the wavelength, and a value for a range is a mean over photon energy.", "r²SCAN puts the filled d bands of Au too high, so any transitions from them begin too low, in a true metal by some tenths of an eV.", "The lowest plasmon is taken as the first energy at which ε₁ rises through zero with an ε₂ under 2, or under 5 if that zero is sharp. The strongest peak of energy loss can lie far higher. Over 8 eV ε₁ often grazes zero, so the plasmon can be many eV wide, and another zero could have counted. Its energy hasn't been tested against measurement."], "values": {"unscreened_plasma_energy_of_free_electrons_eV": 3.16, "least_unscreened_plasma_energy_over_polarisations_eV": 3.0, "polarisation_of_plasmon_and_onset": "none, as they are those of the mean ε", "lowest_plasmon_eV": 10.45, "interband_onset_eV": null, "reflectance_percent": {"450 nm": 73, "550 nm": 75, "633 nm": 71, "650 nm": 72}, "permittivity_at_633_nm": {"ε1": -12, "ε2": 10}, "interband_ε2": {"0.5 eV": 83, "0.75 eV": 45, "1 eV": 35, "1.25 eV": 27, "1.5 eV": 16, "2 eV": 9.8, "3 eV": 1.5, "5 eV": 3.9}, "plasmonic_quality_−ε1/ε2_at_633_nm": 1.1, "colour_CIELAB": {"L*": 89, "a*": -1, "b*": 1, "C*": 2}, "sunlight_absorbed_by_an_opaque_piece_percent": 28, "daylight_through_a_10_nm_film_percent": 44, "width_of_hyperbolic_range_eV": 0.0, "absorption_of_a_small_sphere_in_water_um2_per_um3": {"400 to 700 nm": 58, "700 to 1350 nm": 4.9}, "mean_interband_ε2_from_800_to_2500_nm": 37}, "structure": {"cell": {"a": 7.944, "c": 14.471}, "sites": [["Ca", "4c", 0, 0, 0], ["Ca", "16l", 0.167, 0.667, 0.1418], ["Au", "8h", 0.3698, 0.8698, 0], ["Zn", "4a", 0, 0, 0.25]], "relaxed_in": "r²SCAN", "starting_structure": "a guess, made by putting other elements into a known structure and scaling its cell"}, "ground_state": {"method": "r²SCAN", "program": "dft", "energy_above_hull_meV_per_atom": 6, "magnetic_order": "none"}, "notes_on_the_results": {"notes": ["The free electrons' plasma energy is 3.16 eV (3.2 across c and 3.0 along c). The mean ε₁ first rises through zero at 3.85 eV, but with an ε₂ of 2.6 that is too damped to count as a plasmon. With such a loss a zero counts only if its width is under a fifth of its energy, and this one's width is more than that energy. The lowest zero that is sharp, or has little loss, is the plasmon at 10.45 eV. By axis, the lowest plasmons are: none under 8 eV (a zero at 3.62 eV is too damped) across c and 3.86 eV along c.", "Up to 8 eV, the mean ε₂ of the transitions between bands has a local peak of 5.1 at 5.6 eV. It is already over 1 at 0.3 eV, the lowest energy that is looked at, so no onset is given. A clear window, in which it stays under 1 just above the plasmon, is looked for only where the plasmon lies under 5 eV.", "At 633 nm, depending on the polarisation, it reflects 70% across c and 74% along c, a contrast of 4 points.", "Between 0.5 and 5 eV, a small sphere of it in water absorbs with its most prominent peak at 3.06 eV, where its cross-section for each volume is 216 μm² per μm³ and ε is −3.6 + 1.3i for the polarisation that absorbs most. The sphere's plasmon needs ε₁ near −3.5 and a small ε₂.", "From 5.51 eV to 5.81 eV, ε₁ is negative for one polarisation and positive for another, and that is the widest of several such stretches. But to count as hyperbolic it has to be larger in size than ε₂ in both, and no such range is 0.05 eV wide. Within that stretch it comes nearest at 5.66 eV, where ε is −0.86 + 5.1i across c and 0.78 + 4.8i along c."]}, "run_times": {"this_property": ["r²SCAN single point with independent-particle optics (16 atoms, 147 k-points, 275 bands, k·p interpolation between the k-points): 4.6 min on 4 vCPUs (Intel Xeon)."]}}